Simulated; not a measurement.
{"material": "amorphous SiO₂/largely crystalline HfO₂ with an oxide layer of 50% Be and 50% V", "family": "dipole layers between amorphous silica and largely crystalline hafnia", "design": {"dopant": "V", "codopant": "Be", "share": 50}, "added_cations_1e14_per_cm2": {"Be": 3.63, "V": 3.63}, "method": "Learned potentials made this structure. NEP89 quenched the two films, and PET-MAD relaxed them, and then, with every mass set to 25 u, melted the middle of the stack at 5000 K, held it at 3200 K for 4.5 ps, cooled it to 1400 K in 9 ps and then to 100 K, and relaxed it. r²SCAN at 500 eV (PAW, Γ point, dipole correction) then relaxed it for up to 12 steps, towards 0.12 eV/Å. Atoms tagged 0 stayed where the potentials put them, and those tagged 2 moved as one body. The undoped stacks' and crystalline oxides' values were calculated beforehand in the DFT code, with the same PAW files. A threshold shift is the vacuum step of a blank, which is the same stack with a layer of HfO₂, less this stack's.", "check_against_measurements": "This method missed its check: for six elements, differences between mean shifts were 0.32 V off, where 0.25 was allowed and predicting no change gives 0.44. That supports a large change's direction, and not its size. The other quantities are unchecked. No measured shift was compared for Be. No measured shift was compared for V.", "limits": "There is no silicon channel, gate metal or fixed charge, and the layer was put at the interface by hand. The potentials have no explicit long-range electrostatics. PET-MAD's energies favour large dipoles more than r²SCAN's do, so it probably exaggerates differences between layers. The slab's free faces can set its gap. The melt's height is fixed by an assumed volume for each oxide, which the added thickness mostly repeats.", "note": "This is one small glass. Its step scatters from glass to glass by 0.6 to 1.2 V, depending on the layer, so only the mean of many is a prediction. A state's shares are as the DFT code divides it among the atoms, and another division would give other shares.", "zero_of_the_shifts": "The blank only adds HfO₂ to HfO₂, which should shift nothing, yet its vacuum step lies 0.26 ± 0.05 V from that of the stack with no layer, for an unknown cause. So the zero of these shifts is unsure by about that much, and those from the blank were mostly more negative than the measured ones.", "threshold_shift_of_all_cells_V": {"mean": 0.004, "standard_error": 0.084, "cells": 123, "mean_from_the_stack_with_no_layer": 0.261}, "r2SCAN": {"vacuum_step_hafnia_less_silica_eV": -0.866, "slab_gap_eV": 1.748, "highest_filled_state_shares": {"O": 0.95, "Si": 0.0, "Hf": 0.05, "V": 0.0, "Be": 0.0}, "lowest_empty_state_shares": {"O": 0.28, "Si": 0.01, "Hf": 0.01, "V": 0.69, "Be": 0.01}, "threshold_shift_V": -0.757, "largest_force_left_eV_per_angstrom": 0.038, "dopants": {"Be": {"effective_coordination_number": 3.33, "oxygen_bond_angstrom": 1.579, "share_of_its_oxygens_on_Si": 0.55, "share_of_its_oxygens_on_Hf": 0.55}, "V": {"effective_coordination_number": 3.94, "oxygen_bond_angstrom": 1.721, "share_of_its_oxygens_on_Si": 0.19, "share_of_its_oxygens_on_Hf": 0.75}}, "Si_O_Si_bridges": 40, "oxygens_on_one_Si": 16, "O_O_bonds": 0}, "structure_from_the_learned_potentials": {"cell_angstrom": [10.5, 10.5, 29.0], "elements": "O Si O Si O O O Si Si Si Si O O O O O O O Si O O O O O O O O Si Si O O O Si Si Si Si O O O O O Si O Si Si O O Si O O O Si Si Si O O Si O O O O O O O O O O Si Si O O Si O O O O Hf O Hf O Hf O O O O O O O Hf O O O O Hf O Hf Hf Hf Hf Hf O O O O O O O O Hf Hf O O O O O O O O Hf Hf O O Hf O Hf O O Hf O Hf O Hf O O Hf O Hf O Hf Hf O Hf O O V O O O O V Be O Be V O O O O Be O O Be O O V O", "tags": "1110001101110111100011001101110100101100111100011110000000010000010000011221121111111212211212212211222212111121112221121222222221121121221211221111111111111111111111", "positions_angstrom": [[9.66, 6.937, 15.088], [4.812, 2.613, 16.534], [6.227, 3.008, 9.594], [8.991, 2.382, 6.506], [5.299, 9.043, 7.405], [9.316, 6.219, 5.42], [1.334, 2.329, 12.532], [7.226, 0.186, 11.821], [4.609, 7.704, 7.988], [0.847, 5.492, 10.3], [5.845, 4.46, 10.25], [1.785, 2.51, 17.295], [9.418, 9.768, 7.767], [1.863, 9.355, 9.244], [7.093, 5.441, 9.92], [1.678, 6.808, 9.859], [4.416, 5.046, 9.689], [3.86, 3.095, 8.293], [1.38, 1.75, 6.865], [6.755, 5.609, 5.412], [3.61, 2.655, 15.495], [4.191, 7.83, 9.546], [10.026, 8.776, 5.419], [5.055, 3.831, 6.153], [8.941, 2.644, 15.11], [7.706, 1.23, 10.63], [8.08, 2.36, 7.86], [2.619, 8.108, 10.01], [0.205, 7.892, 14.341], [0.588, 9.283, 15.151], [10.437, 7.407, 7.618], [1.064, 4.12, 14.519], [5.292, 5.45, 6.086], [2.692, 6.386, 6.437], [2.409, 0.394, 9.324], [8.342, 5.941, 9.046], [5.072, 7.045, 12.736], [9.796, 5.537, 9.791], [0.071, 2.704, 6.778], [8.96, 0.892, 5.801], [1.817, 4.281, 9.782], [1.595, 0.798, 12.16], [0.875, 5.38, 11.959], [9.841, 9.21, 11.625], [9.948, 10.167, 6.269], [8.339, 5.241, 7.605], [8.464, 3.611, 5.587], [7.208, 1.757, 9.159], [8.254, 9.435, 11.763], [0.172, 0.078, 11.805], [5.63, 4.508, 11.855], [4.161, 2.634, 6.771], [5.199, 0.071, 7.92], [8.218, 5.172, 5.986], [0.951, 0.298, 6.267], [2.693, 2.35, 6.099], [10.4, 7.28, 5.987], [2.547, 5.174, 7.53], [3.906, 0.121, 8.898], [10.104, 8.619, 10.138], [8.208, 7.57, 8.886], [5.4, 6.366, 7.453], [3.919, 6.022, 5.403], [6.625, 0.3, 8.628], [1.715, 1.569, 8.428], [2.508, 0.864, 10.839], [4.995, 1.237, 6.794], [9.597, 8.398, 8.617], [3.162, 4.442, 8.858], [3.12, 7.67, 7.331], [1.366, 6.71, 5.585], [5.084, 5.454, 13.077], [1.202, 8.005, 17.486], [1.861, 9.797, 23.593], [1.862, 6.299, 23.597], [8.621, 10.232, 16.209], [6.527, 4.473, 18.818], [1.86, 2.796, 23.594], [10.487, 9.605, 17.329], [10.38, 6.517, 20.001], [5.086, 1.126, 19.326], [2.718, 7.577, 19.668], [6.06, 10.369, 15.67], [5.835, 5.047, 14.402], [4.174, 8.88, 14.747], [4.266, 4.549, 21.584], [5.711, 10.053, 11.883], [9.516, 4.554, 21.583], [3.012, 8.047, 23.169], [5.122, 9.763, 19.994], [9.868, 1.479, 17.649], [9.52, 8.047, 21.584], [5.014, 3.728, 17.672], [3.009, 1.047, 23.166], [6.787, 1.05, 21.78], [10.411, 2.935, 16.307], [0.426, 9.797, 22.064], [5.677, 6.298, 22.068], [4.724, 7.807, 19.299], [8.511, 6.301, 16.61], [9.513, 1.053, 21.581], [1.541, 4.549, 21.779], [9.552, 9.801, 23.532], [9.55, 2.801, 23.534], [1.498, 5.222, 18.57], [9.554, 6.299, 23.539], [7.142, 4.826, 16.786], [9.106, 8.078, 17.583], [8.769, 7.828, 19.619], [10.018, 4.71, 19.238], [6.791, 4.55, 21.778], [9.901, 4.649, 17.159], [0.357, 2.713, 19.839], [9.536, 9.776, 19.325], [4.262, 1.048, 21.583], [7.113, 6.298, 23.597], [4.303, 9.8, 23.541], [1.407, 0.116, 18.588], [7.62, 1.205, 15.117], [8.258, 1.049, 23.165], [7.088, 0.688, 18.623], [4.303, 6.296, 23.537], [8.262, 8.048, 23.168], [1.546, 8.048, 21.778], [3.009, 4.546, 23.168], [7.11, 2.801, 23.595], [6.793, 8.047, 21.779], [5.673, 2.8, 22.067], [7.112, 9.797, 23.594], [7.118, 9.147, 17.141], [3.129, 1.942, 19.472], [5.674, 9.798, 22.068], [6.915, 8.277, 18.977], [4.849, 9.003, 17.451], [0.424, 2.799, 22.064], [2.765, 0.123, 16.011], [8.26, 4.549, 23.167], [1.538, 1.048, 21.777], [8.783, 1.345, 19.351], [0.426, 6.3, 22.068], [5.848, 2.835, 19.979], [4.328, 8.874, 12.703], [4.268, 8.054, 21.586], [4.3, 2.798, 23.536], [4.39, 9.904, 16.077], [5.65, 6.092, 19.84], [8.314, 3.333, 19.205], [7.456, 0.944, 13.232], [2.803, 8.444, 11.567], [1.622, 1.774, 18.849], [6.425, 4.279, 15.536], [10.294, 8.19, 12.802], [1.229, 2.649, 13.938], [1.742, 5.338, 13.464], [1.565, 6.893, 14.17], [3.789, 6.664, 17.684], [3.408, 5.096, 13.216], [4.67, 1.174, 17.337], [1.687, 10.451, 14.748], [8.268, 5.909, 18.81], [7.022, 7.522, 16.142], [2.469, 1.754, 15.972], [2.38, 10.44, 13.32], [1.107, 1.593, 15.069], [2.207, 6.766, 18.278], [6.228, 2.652, 15.656]]}, "structure_after_r2SCAN": {"cell_angstrom": [10.5, 10.5, 29.0], "elements": "O Si O Si O O O Si Si Si Si O O O O O O O Si O O O O O O O O Si Si O O O Si Si Si Si O O O O O Si O Si Si O O Si O O O Si Si Si O O Si O O O O O O O O O O Si Si O O Si O O O O Hf O Hf O Hf O O O O O O O Hf O O O O Hf O Hf Hf Hf Hf Hf O O O O O O O O Hf Hf O O O O O O O O Hf Hf O O Hf O Hf O O Hf O Hf O Hf O O Hf O Hf O Hf Hf O Hf O O V O O O O V Be O Be V O O O O Be O O Be O O V O", "tags": "1110001101110111100011001101110100101100111100011110000000010000010000011221121111111212211212212211222212111121112221121222222221121121221211221111111111111111111111", "positions_angstrom": [[9.74, 7.219, 15.064], [4.864, 2.955, 16.438], [6.216, 3.01, 9.614], [8.991, 2.382, 6.506], [5.299, 9.043, 7.405], [9.316, 6.219, 5.42], [1.284, 2.491, 12.451], [7.296, 0.314, 11.814], [4.609, 7.704, 7.988], [0.862, 5.55, 10.282], [5.845, 4.477, 10.254], [1.854, 2.897, 17.181], [9.418, 9.768, 7.767], [1.862, 9.398, 9.274], [7.1, 5.438, 9.912], [1.696, 6.861, 9.845], [4.417, 5.049, 9.68], [3.86, 3.095, 8.293], [1.38, 1.75, 6.865], [6.755, 5.609, 5.412], [3.673, 2.953, 15.384], [4.195, 7.848, 9.545], [10.026, 8.776, 5.419], [5.055, 3.831, 6.153], [9.006, 3.031, 15.007], [7.795, 1.283, 10.576], [8.08, 2.36, 7.86], [2.636, 8.158, 10.029], [0.295, 8.152, 14.319], [0.646, 9.555, 15.102], [10.437, 7.407, 7.618], [1.113, 4.348, 14.453], [5.292, 5.45, 6.086], [2.692, 6.386, 6.437], [2.422, 0.428, 9.336], [8.342, 5.941, 9.046], [5.122, 7.23, 12.652], [9.809, 5.566, 9.784], [0.071, 2.704, 6.778], [8.96, 0.892, 5.801], [1.816, 4.318, 9.788], [1.593, 0.963, 12.1], [0.909, 5.54, 11.951], [9.88, 9.338, 11.583], [9.948, 10.167, 6.269], [8.339, 5.241, 7.605], [8.464, 3.611, 5.587], [7.208, 1.772, 9.144], [8.297, 9.543, 11.79], [0.197, 0.223, 11.676], [5.642, 4.619, 11.858], [4.161, 2.634, 6.771], [5.199, 0.071, 7.92], [8.218, 5.172, 5.986], [0.951, 0.298, 6.267], [2.693, 2.35, 6.099], [10.4, 7.28, 5.987], [2.547, 5.174, 7.53], [3.906, 0.121, 8.898], [10.096, 8.658, 10.129], [8.208, 7.57, 8.886], [5.4, 6.366, 7.453], [3.919, 6.022, 5.403], [6.625, 0.3, 8.628], [1.715, 1.569, 8.428], [2.564, 0.98, 10.818], [4.995, 1.237, 6.794], [9.597, 8.398, 8.617], [3.162, 4.442, 8.858], [3.12, 7.67, 7.331], [1.366, 6.71, 5.585], [5.132, 5.648, 13.026], [1.27, 8.44, 17.474], [1.93, 10.272, 23.511], [1.931, 6.775, 23.515], [8.702, 10.66, 16.144], [6.576, 4.893, 18.75], [1.928, 3.272, 23.511], [10.556, 10.029, 17.278], [10.454, 6.97, 19.907], [5.152, 1.582, 19.234], [2.789, 7.918, 19.646], [6.132, 10.757, 15.584], [5.889, 5.332, 14.366], [4.27, 9.195, 14.69], [4.335, 5.025, 21.502], [5.767, 10.222, 11.874], [9.585, 5.03, 21.5], [3.081, 8.523, 23.087], [5.17, 10.226, 19.898], [9.921, 1.92, 17.592], [9.588, 8.522, 21.502], [5.078, 4.071, 17.578], [3.077, 1.523, 23.084], [6.856, 1.525, 21.698], [10.465, 3.33, 16.22], [0.495, 10.273, 21.982], [5.746, 6.774, 21.986], [4.776, 8.251, 19.232], [8.548, 6.697, 16.579], [9.582, 1.529, 21.499], [1.61, 5.025, 21.697], [9.621, 10.277, 23.45], [9.619, 3.277, 23.451], [1.555, 5.62, 18.477], [9.623, 6.774, 23.457], [7.206, 5.199, 16.731], [9.171, 8.51, 17.518], [8.828, 8.272, 19.555], [10.089, 5.149, 19.171], [6.86, 5.026, 21.696], [9.945, 5.022, 17.096], [0.438, 3.169, 19.749], [9.593, 10.222, 19.245], [4.331, 1.524, 21.501], [7.182, 6.774, 23.514], [4.372, 10.275, 23.459], [1.467, 0.561, 18.53], [7.705, 1.57, 15.025], [8.327, 1.525, 23.083], [7.15, 1.138, 18.553], [4.372, 6.772, 23.455], [8.331, 8.524, 23.086], [1.615, 8.524, 21.695], [3.078, 5.022, 23.085], [7.179, 3.276, 23.512], [6.862, 8.523, 21.697], [5.742, 3.276, 21.985], [7.181, 10.273, 23.512], [7.192, 9.566, 17.072], [3.198, 2.407, 19.378], [5.743, 10.273, 21.986], [6.976, 8.715, 18.908], [4.924, 9.387, 17.373], [0.492, 3.275, 21.982], [2.825, 0.444, 15.942], [8.329, 5.025, 23.085], [1.606, 1.524, 21.695], [8.838, 1.794, 19.288], [0.494, 6.775, 21.986], [5.905, 3.294, 19.905], [4.374, 9.048, 12.671], [4.337, 8.53, 21.504], [4.369, 3.274, 23.454], [4.471, 10.268, 15.999], [5.713, 6.542, 19.745], [8.372, 3.774, 19.168], [7.559, 1.158, 13.163], [2.831, 8.542, 11.574], [1.691, 2.224, 18.764], [6.509, 4.598, 15.503], [10.397, 8.375, 12.772], [1.211, 2.858, 13.851], [1.8, 5.577, 13.432], [1.646, 7.124, 14.163], [3.836, 7.121, 17.604], [3.451, 5.302, 13.173], [4.719, 1.517, 17.247], [1.733, 10.724, 14.705], [8.332, 6.343, 18.737], [7.095, 7.937, 16.081], [2.518, 2.072, 15.887], [2.383, 10.643, 13.276], [1.134, 1.847, 15.017], [2.261, 7.176, 18.229], [6.302, 2.992, 15.595]]}, "run_times": ["melt and quench of 2 cells with the learned potential PET-MAD, 64 runs (166 atoms): 1,975 to 5,824 s each on 4 vCPUs (AMD EPYC, Intel Xeon).", "r²SCAN relaxation, 127 runs (166 atoms): 112 to 1,187 s each on 16 vCPUs (AMD EPYC, Intel Xeon).", "HSE06 single point, 4 runs (166 atoms): 580 to 856 s each on 16 vCPUs (AMD EPYC, Intel Xeon)."]}